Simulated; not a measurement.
{"formula": "Y5Rh2Pt2", "space_group": "Cmce", "property": "plasma frequency and Fermi velocity", "method": {"name": "r²SCAN", "program": "The DFT code and BoltzTraP2 26.3.1", "known_error": "In our tests on 28 metals, its plasma frequencies missed the measured ones by 13% in the median and were mostly too high, most of all in the magnets Fe and FeSn, at 1.7 and 2.6 times the measured."}, "notes": ["BoltzTraP2 interpolated the bands from 1630 irreducible k-points. The sums over the Fermi surface are at 300 K, without spin–orbit coupling. The plasma frequency is Drude's, unscreened. All electrons are taken to have one mean free path λ, which isn't calculated. Correlations that make electrons heavier are left out."], "structure": {"cell": {"a": 14.801, "b": 7.409, "c": 7.487}, "sites": [["Y", "4a", 0, 0, 0], ["Y", "16g", 0.1367, 0.1731, 0.3308], ["Rh", "8f", 0, 0.1288, 0.6275], ["Pt", "8d", 0.2027, 0, 0]], "relaxed_in": "r²SCAN", "starting_structure": "a calculated one from the Alexandria database"}, "values": {"plasma_frequency_eV": 2.27, "rms_fermi_velocity_1e5_m_per_s": 2.98, "resistivity_times_mean_free_path_1e-16_ohm_m2": 30.0, "lowest_plasma_frequency_eV": 2.16, "highest_plasma_frequency_eV": 2.39, "resistivity_times_mean_free_path_along_best_axis_1e-16_ohm_m2": 25.7, "resistivity_times_mean_free_path_along_worst_axis_1e-16_ohm_m2": 32.8}, "ground_state": {"method": "r²SCAN", "program": "dft", "energy_above_hull_meV_per_atom": 29, "magnetic_order": "none"}, "notes_on_the_results": {"notes": ["The plasma frequency is 2.39 eV along c, 2.26 along b and 2.16 along a, with a root mean square of 2.27. On their own k-mesh, these sums have 0.51 states per eV and atom at the Fermi level.", "The resistivity times λ is 25.7 × 10⁻¹⁶ Ω m² along c, 32.7 along a and 32.8 along b, with a harmonic mean of 30.0."]}, "run_times": {"this_property": ["r²SCAN single point with band energies, 11 runs (18 atoms, 144 k-points): from 24 s (bands at 268 k-points) to 74 s (bands at 543 k-points) on 16 vCPUs, summing to 8.9 min.", "BoltzTraP2, band interpolation and Boltzmann transport, 5 runs (18 atoms, 8 bands): from 2 s (42 irreducible k-points) to 18 s (1,630 irreducible k-points) on 4 vCPUs (AMD EPYC), summing to 31 s.", "Together these used 2.4 vCPU-hours."]}}